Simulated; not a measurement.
{"formula": "YMg5Rh6", "space_group": "Cmmm", "property": "Bader charges", "method": {"name": "r²SCAN, with Bader's analysis of the density", "program": "our DFT code", "known_error": "In our tests on over 100 crystals, our DFT code's and VASP's mean charges of an element differed by 0.01 e in the median, and by about 0.3 e at most, in perchlorates, where our DFT code's match a calculation with all the electrons."}, "notes": ["A Bader charge is not an oxidation state: in a salt it's usually smaller, and in an alloy it also counts how the atoms share the space.", "Our own script averages the atoms' charges, and gives any maximum of the density on a bond between two like atoms of a non-metal or metalloid to those atoms.", "Electrons between the atoms, as in an electride, count as an atom's unless the density has a maximum there."], "structure": {"cell": {"a": 4.447, "b": 13.326, "c": 6.322}, "sites": [["Y", "2a", 0, 0, 0], ["Mg", "2d", 0, 0, 0.5], ["Mg", "4i", 0, 0.3294, 0], ["Mg", "4j", 0, 0.3334, 0.5], ["Rh", "4l", 0, 0.5, 0.2623], ["Rh", "8n", 0, 0.1698, 0.2569]], "relaxed_in": "r²SCAN", "starting_structure": "a calculated one from the Alexandria database"}, "values": {"mean_charges_e": {"Y": 1.55, "Mg": 1.58, "Rh": -1.57}, "mean_basin_volumes_Å3": {"Y": 13.1, "Mg": 5.3, "Rh": 24.6}}, "ground_state": {"method": "r²SCAN", "program": "our DFT code", "energy_above_hull_meV_per_atom": 1, "magnetic_order": "none"}, "run_times": {"this_property": ["Our DFT code, r²SCAN single point with Bader charges (12 atoms, 480 k-points): 38 s on 4 vCPUs (AMD EPYC)."]}}